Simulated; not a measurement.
{"formula": "Nb5Ge", "space_group": "Cmmm", "property": "phonon-limited electrical resistivity", "method": {"name": "Harmonic phonons and their coupling to the electrons by linear response in r²SCAN, without spin–orbit coupling, and then the Boltzmann equation, whose result our own script scales to the converged plasma energy", "program": "dft", "known_error": "In our tests it gave 0.35 to 1.6 times the measured resistivities of 37 compounds, and typically 0.85 times."}, "notes": ["The mesh of phonons stands for a supercell 12 Å wide. The electrons' smearing of 0.4 eV, with which the phonons were calculated, can hide a weak charge-density wave. For the sums over the Fermi surface, the phonons and their coupling were interpolated onto a much denser mesh.", "The resistivity that is given without an axis is the inverse of the conductivity's mean over directions, the mean free path is a mean too, and the plasma energy a root mean square.", "The mean free path isn't scaled to the converged plasma energy, and its convergence with the mesh for the Fermi surface wasn't checked. With an eighth of the points on the mesh for the Fermi surface, the resistivity comes out within 1%, and the wire's differs by under 1%. The full mesh's density of states is within 3% of the converged one. The phonons' own mesh wasn't refined. At q = (0, 1, 0), q = (0, 1, 0.5), q = (0.5, 0.5, 0) and q = (0.5, 0.5, 0.5) in the reciprocal axes of the cell that is given, where a distortion would double the primitive cell, the phonons are merely interpolated, so an instability there could be missed.", "In our tests on 20 superconductors, λ in r²SCAN was typically 1.5 times the value inferred from experiment."], "values": {"resistivity_300K_microohm_cm": 47, "resistivity_by_axis_300K_microohm_cm": {"a": 62, "b": 56, "c": 33}, "resistivity_rise_300K_percent_per_K": 0.36, "resistivity_77K_microohm_cm": 7.1, "resistivity_of_8nm_wire_along_best_of_three_axes_300K_microohm_cm": 44, "current_weighted_mean_free_path_300K_nm": 3.3, "drude_lifetime_300K_fs": 7.5, "electronic_thermal_conductivity_by_wiedemann_franz_300K_W_per_m_K": 16, "plasma_energy_eV": 3.7, "plasma_energy_by_axis_eV": {"a": 3.2, "b": 3.5, "c": 4.4}, "root_mean_square_fermi_speed_1e6_m_per_s": 0.37, "states_of_both_spins_at_fermi_level_per_eV_per_atom": 0.68, "electron_phonon_coupling_lambda": 0.56, "transport_electron_phonon_coupling": 0.55, "phonon_energy_below_which_half_of_the_transport_coupling_lies_meV": 18, "phonon_energy_below_which_half_of_the_resistivity_at_77K_lies_meV": 16}, "structure": {"cell": {"a": 4.425, "b": 13.628, "c": 3.477}, "sites": [["Nb", "2a", 0, 0, 0], ["Nb", "4i", 0, 0.3335, 0], ["Nb", "4j", 0, 0.1599, 0.5], ["Ge", "2c", 0.5, 0, 0.5]], "relaxed_in": "r²SCAN", "starting_structure": "a calculated one from the Alexandria database"}, "ground_state": {"method": "r²SCAN", "program": "dft", "energy_above_hull_meV_per_atom": 67, "magnetic_order": "none"}, "notes_on_the_results": {"notes": ["In μΩ cm, the resistivity is 1207 times the transport coupling, λ_tr, over the square of the plasma energy in eV, times 0.96 for how fully 300 K excites the phonons, and times 1.02 for the rest: the current favours the states that scatter least, and the bands change within kT of the Fermi level. The rise with temperature and the value at 77 K are by Ziman's formula, which at 77 K lay 10 to 80% above the full Boltzmann equation in our tests.", "The wire is a square one along c, the best of three directions at right angles, whose walls scatter every electron diffusely. Wires in other directions may differ: in our two tests on cubic metals, they gave up to 7% more in NiAl, and about twice as much in ReO₃."]}, "run_times": {"this_property": ["r²SCAN single point, 2 runs (6 atoms): 3 s (80 k-points) and 9 s (864 k-points) on 4 vCPUs.", "r²SCAN relaxation (6 atoms, 336 k-points, 5 steps): 8 s on 4 vCPUs (Intel Xeon 6975P-C).", "r²SCAN DFPT electron–phonon coupling with its ground state, Boltzmann resistivity and Eliashberg equations (6 atoms, 324 k-points, 12-point q-mesh, 6,144-point fine k- and q-mesh): 22 min on 60 vCPUs (Intel Xeon).", "Together these used 22 vCPU-hours."]}}